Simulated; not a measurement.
{"formula": "Sc3ZrTi2N6", "space_group": "C2/m", "property": "relaxed structure and formation energy", "method": {"name": "r²SCAN", "program": "dft", "known_error": "On compounds other than oxides and halides in our tests, it missed measured formation enthalpies by 0.06 eV per atom and volumes by 1.6% on average. Its competing phases and elements may have used any of our builds. Put on one zero, their energies agreed within 0.13 meV per atom in nine of ten, but about one magnetic run in fifty ended in another state."}, "notes": ["A learned potential took the relaxation's first steps, and DFT finished it. No distortion of lower symmetry was looked for, except any that an order of spins or orbitals brings, so the crystal may be unstable against one.", "The hull is built from a list of measured and predicted phases of these elements, in the same method. Most of those were relaxed by a learned potential and then loosely by DFT, which in a few left the potential's cell as it was.", "In our tests the cohesive energies of 22 transition metals missed by 0.4 eV per atom on average, and a compound carries its elements' errors in proportion.", "The states at the Fermi level are averaged over about 0.1 eV.", "A label such as Sc1 counts that element's sites, in the structure's order.", "Our list of phases has no other structure of this formula, so none was compared."], "structure": {"cell": {"a": 5.405, "b": 9.357, "c": 5.433, "beta": 109.37}, "sites": [["Sc", "2a", 0, 0, 0], ["Sc", "4g", 0, 0.3323, 0], ["Zr", "2d", 0, 0.5, 0.5], ["Ti", "4h", 0, 0.1661, 0.5], ["N", "4i", 0.2393, 0, 0.7409], ["N", "8j", 0.2491, 0.1704, 0.2582]], "relaxed_in": "r²SCAN", "before_relaxation": {"source": "a calculated one from the Alexandria database", "space_group": "C2/m", "cell": {"a": 5.439, "b": 9.395, "c": 5.462, "beta": 109.42}, "sites": [["Sc", "2a", 0, 0, 0], ["Sc", "4g", 0, 0.3324, 0], ["Zr", "2d", 0, 0.5, 0.5], ["Ti", "4h", 0, 0.1662, 0.5], ["N", "4i", 0.2385, 0, 0.7412], ["N", "8j", 0.2487, 0.1709, 0.2576]]}}, "values": {"formation_energy_eV_per_atom": -2.057, "energy_above_hull_meV_per_atom": 33, "cohesive_energy_eV_per_atom": 6.71, "band_gap_eV": 0.0, "states_at_fermi_level_per_eV_per_atom": 0.31, "unenhanced_sommerfeld_coefficient_mJ_per_K2_per_mol_of_atoms": 0.74, "density_g_per_cm3": 5.2, "volume_Å3_per_atom": 10.8, "magnetic_order": "none", "dimensions_of_bonding": 3, "is_polar": false, "nearest_neighbours_Å": {"Ti–N": 2.16, "Sc–N": 2.2, "Zr–N": 2.22}, "neighbours": {"Sc1": "6 N (2 at 2.21 and 4 at 2.25 Å), 6 Sc (2 at 3.11 and 4 at 3.13 Å), 4 Ti at 3.13 Å and 2 Zr at 3.13 Å [ScN₆ octahedron]", "Sc2": "6 N (2 at 2.20, 2 at 2.25 and 2 at 2.26 Å), 6 Sc (3 at 3.11, 2 at 3.13 and 1 at 3.14 Å), 4 Ti at 3.13 Å and 2 Zr at 3.14 Å [ScN₆ octahedron]", "Zr": "6 N at 2.22 Å, 6 Ti at 3.12 Å and 6 Sc (2 at 3.13 and 4 at 3.14 Å) [ZrN₆ octahedron]", "Ti": "6 N (2 at 2.16 and 4 at 2.17 Å), 3 Ti (1 at 3.11 and 2 at 3.13 Å), 3 Zr at 3.12 Å and 6 Sc at 3.13 Å [TiN₆ octahedron]", "N1": "2 Ti at 2.16 Å, 3 Sc (1 at 2.21 and 2 at 2.26 Å) and 1 Zr at 2.22 Å", "N2": "2 Ti at 2.17 Å, 3 Sc (1 at 2.20 and 2 at 2.25 Å) and 1 Zr at 2.22 Å"}, "lowest_mixture_of_other_formulas": [{"formula": "Sc3ZrN4", "space_group": "Cmmm", "share_of_atoms": 0.667, "formation_energy_eV_per_atom": -2.163, "structure_is_from": "Alexandria"}, {"formula": "TiN", "space_group": "Fm-3m", "share_of_atoms": 0.333, "formation_energy_eV_per_atom": -1.943, "structure_is_from": "the Materials Project"}], "energy_above_that_mixture_meV_per_atom": 33}, "notes_on_the_results": {"notes": ["Through its 6 N, each Sc shares edges with 6 Sc, 2 Zr and 4 Ti, and corners with 2 Zr and 4 Ti. Through its 6 N, Zr shares edges with 6 Sc and 6 Ti, and corners with 6 Sc. Through its 6 N, Ti shares edges with 6 Sc, 3 Zr and 3 Ti, and corners with 6 Sc.", "The formation energy is relative to hcp Sc (ferromagnetic in r²SCAN, unlike the real metal; the moments lower that metal by about 40 meV per Sc atom), ω-Zr (lower in r²SCAN than its usual form), ω-Ti (lower in r²SCAN than its usual form) and N₂ molecules.", "No lower state came from starting with parallel or opposed spins."]}, "run_times": {"relaxation_and_ground_state": ["The learned potential PET-MAD, first guess at the structure, which DFT may not use (12 atoms): 12 s on 4 vCPUs (Intel Xeon).", "r²SCAN single point, 4 runs (12 atoms): from 13 s to 14 s (both of those: 294 k-points, light settings) on 4 vCPUs (AMD EPYC), summing to 54 s.", "r²SCAN single point, 9 runs: from 9 s (12 atoms, 294 k-points, spin-polarised, light settings) to 22 s (24 atoms, 144 k-points, spin-polarised, light settings) on 16 vCPUs (AMD EPYC), summing to 2.0 min.", "r²SCAN relaxation, 2 runs (12 atoms): 11 s (288 k-points, 5 steps) and 19 s (9×9×9 k-mesh, 4 steps) on 16 vCPUs (AMD EPYC).", "r²SCAN single point with band energies (12 atoms, 360 k-points, bands at 476 k-points): 17 s on 16 vCPUs (AMD EPYC).", "Together these used 49 vCPU-minutes."]}}